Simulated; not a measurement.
{"formula": "Ca3In2Sn3", "space_group": "Cmcm", "property": "optical response and colour of a metal", "method": {"name": "r²SCAN", "program": "dft", "known_error": "In our tests on 21 metals, its reflectance near 633 nm missed the measured one by 4 percentage points in the median, but by 19 to 28 in copper, TiN and AuAl₂, and in an earlier test by 38 in VN."}, "notes": ["The spectrum is that of independent particles, without local fields or spin–orbit coupling. The free electrons' damping isn't calculated, but taken as 0.1 eV. The transitions between bands are smeared by 0.1 eV, and their lifetimes, which would smooth peaks and dips, are left out.", "A reflectance is a flat surface's at normal incidence, and the colour is that of its mirror reflection in daylight. They and ε are means over polarisations. The film is free-standing and has that mean ε, and the sunlight is AM1.5G. The sphere is far smaller than the wavelength, and a value for a range is a mean over photon energy.", "The lowest plasmon is taken as the first energy at which ε₁ rises through zero with an ε₂ under 2, or under 5 if that zero is sharp. The strongest peak of energy loss can lie far higher. Over 8 eV ε₁ often grazes zero, so the plasmon can be many eV wide, and another zero could have counted. Its energy hasn't been tested against measurement."], "values": {"unscreened_plasma_energy_of_free_electrons_eV": 2.45, "least_unscreened_plasma_energy_over_polarisations_eV": 2.19, "polarisation_of_plasmon_and_onset": "along c", "lowest_plasmon_eV": 11.98, "interband_onset_eV": null, "reflectance_percent": {"450 nm": 59, "550 nm": 61, "633 nm": 58, "650 nm": 58}, "permittivity_at_633_nm": {"ε1": 1.2, "ε2": 28}, "interband_ε2": {"0.5 eV": 56, "0.75 eV": 36, "1 eV": 26, "1.25 eV": 23, "1.5 eV": 23, "2 eV": 27, "3 eV": 14, "5 eV": 4.9}, "colour_CIELAB": {"L*": 82, "a*": -3, "b*": 1, "C*": 3}, "sunlight_absorbed_by_an_opaque_piece_percent": 43, "daylight_through_a_10_nm_film_percent": 17, "width_of_hyperbolic_range_eV": 0.0, "absorption_of_a_small_sphere_in_water_um2_per_um3": {"400 to 700 nm": 13, "700 to 1350 nm": 4.7}, "mean_interband_ε2_from_800_to_2500_nm": 31}, "structure": {"cell": {"a": 4.727, "b": 12.139, "c": 15.974}, "sites": [["Ca", "4c", 0, 0.1698, 0.25], ["Ca", "8f", 0, 0.4411, 0.1137], ["In", "8f", 0, 0.2569, 0.6037], ["Sn", "4c", 0, 0.8919, 0.25], ["Sn", "8f", 0, 0.1156, 0.0481]], "relaxed_in": "r²SCAN", "starting_structure": "a calculated one from the Alexandria database"}, "ground_state": {"method": "r²SCAN", "program": "dft", "energy_above_hull_meV_per_atom": 69, "magnetic_order": "none"}, "notes_on_the_results": {"notes": ["The free electrons' plasma energy is 2.45 eV (2.2 along a, 2.5 along b and 2.6 along c). The plasmon is given for light polarised along c, where the crystal conducts best. That polarisation's ε₁ first rises through zero at 0.43 eV, but with an ε₂ of 71 that is too damped to count as a plasmon. The lowest zero that is sharp, or has little loss, is the plasmon at 11.98 eV.", "Up to 8 eV, the mean ε₂ of the transitions between bands has a local peak of 29 at 1.9 eV. For light polarised along c, the ε₂ of the transitions between bands is already over 1 at 0.3 eV, the lowest energy that is looked at, so no onset is given. A clear window, in which it stays under 1 just above the plasmon, is looked for only where the plasmon lies under 5 eV.", "At 633 nm, by axis, ε is 13 + 17i along a, −0.28 + 40i along b and −8.7 + 26i along c. Depending on the polarisation, it reflects 46% along a, 64% along b and 65% along c, a contrast of 19 points.", "The absorption of a small sphere of it in water has no strong, clear peak between 0.5 and 5 eV, but rises to 106 μm² per μm³ by 5 eV. The sphere's plasmon needs ε₁ near −3.5 and a small ε₂.", "From 1.54 eV to 2.65 eV, ε₁ is negative for one polarisation and positive for another, and that is the widest of several such stretches. But to count as hyperbolic it has to be larger in size than ε₂ in both, and no such range is 0.05 eV wide. Within that stretch it comes nearest at 2.12 eV, where ε is 15 + 21i along a, −4.9 + 34i along b and −9.0 + 19i along c."]}, "run_times": {"this_property": ["r²SCAN single point with independent-particle optics (16 atoms, 180 k-points, 254 bands, k·p interpolation between the k-points): 1.8 min on 16 vCPUs (AMD EPYC)."]}}